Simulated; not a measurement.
{"formula": "LiBa2Cu3O6", "space_group": "Fmmm", "property": "surface energy and band edges", "of": {"face": "(1 1 1)", "termination": "O, with LiCu2O3 at 1.21 Å beneath it as cut"}, "method": {"name": "r²SCAN on a slab, with HSE06 for the band edges that are marked so", "program": "dft", "known_error": "Magnets with a gap are untested, and on ten faces of other crystals ionisation energies were on average 0.8 eV too low in r²SCAN and 0.4 eV off in HSE06, and up to 1.7 and 1.1 too low."}, "notes": ["The slab was started in the crystal's magnetic order, and no other was tried at the face.", "The band edges are the crystal's own, and leave out the face's states in the gap.", "The moments are sizes, for each element's outermost atoms, however deep those lie. Each is within a sphere whose radius is about 0.4 of its atom's shortest bond, so a change in that bond at the face changes the value by that alone.", "The cut isn't flat, but goes round some atoms.", "The cut breaks 14.6 Ba–O (2.71 to 2.76 Å) and 7.3 Li–O (2.24 Å) bonds per nm², for the two new faces together.", "The slab's atoms weren't shaken in DFT, so any distortion that orders the orbitals at the face may have been missed. In our tests with a U on six faces whose ions have a choice of orbitals, shaking lowered two surface energies, by 12 and 23%.", "The slab is bare and stoichiometric. A learned potential (PET-OMat) chose its cut and starting positions, from which r²SCAN relaxed it, with its middle held. A reconstruction may have been missed.", "The remaining notes are on the crystal's structure and ground state.", "r²SCAN can choose the wrong magnetic order, or give one to a crystal that really has none."], "caution": "Some of these results are doubtful; see the notes after them.", "structure": {"cell": {"a": 8.256, "b": 11.451, "c": 13.998}, "sites": [["Li", "8i", 0, 0, 0.1662], ["Ba", "8f", 0.25, 0.25, 0.25], ["Ba", "8h", 0, 0.2696, 0], ["Cu", "8g", 0.1802, 0, 0], ["Cu", "16n", 0.1565, 0, 0.347], ["O", "16m", 0, 0.114, 0.3074], ["O", "32p", 0.1902, 0.1091, 0.0954]], "relaxed_in": "r²SCAN", "starting_structure": "a measured one from the Crystallography Open Database", "slab": {"atoms": 144, "thickness_A": 18.1, "surface_cell": {"a": 8.13, "b": 14.04, "gamma": 106.3}}}, "values": {"surface_energy_J_per_m2": 0.66, "ionisation_energy_eV": 4.17, "electron_affinity_eV": 3.67, "ionisation_energy_hse06_eV": 5.76, "electron_affinity_hse06_eV": 3.71, "gap_at_face_eV": 0.25, "filled_surface_states_above_valence_top_eV": 0.25, "tensile_surface_stress_averaged_over_directions_N_per_m": 0.2, "outer_atoms_move_out_from_slab_middle_A": {"O": -0.47}, "moment_within_spheres_of_topmost_atoms_μB": {"Cu": 0.05}, "their_moment_within_spheres_in_the_crystal_μB": {"Cu": {"least": 0, "greatest": 0.59}}}, "ground_state": {"method": "r²SCAN", "program": "dft", "energy_above_hull_meV_per_atom": 0, "magnetic_order": "antiferromagnetic"}, "notes_on_the_results": {"notes": ["Those differ slightly, which adds to the error of any difference between the runs, and can by itself fail a check.", "HSE06 changes the step in potential across the face by 0.5 eV, far more than usual, so its band edges are less sure.", "Another cut of this face gives 0.78 J/m².", "The remaining notes are on the crystal's structure and ground state.", "Without a U, the gap in r²SCAN of a compound with moments on an open d shell can be several times too narrow."]}, "run_times": {"this_property": ["The learned potential PET-OMat, first guess at the structure, which DFT may not use (48 atoms): 9 s on 4 vCPUs (Intel Xeon).", "The learned potential PET-OMat, screening and relaxations of candidate slabs, 6 runs: from 9 s (at most 96 atoms) to 17 min (at most 200 atoms, 7 faces) on 16 vCPUs, summing to 34 min.", "r²SCAN relaxation in a fixed cell, 12 runs (spin-polarised, cell with vacuum): from 2.1 min (96 atoms, 6 k-points, 6 steps) to 22 min (144 atoms, 15 k-points, 12 steps) on 16 vCPUs, summing to 99 min.", "r²SCAN single point, 20 runs (spin-polarised): from 50 s (48 atoms, 60 k-points) to 30 min (96 atoms, 35 k-points, cell with vacuum) on 16 vCPUs (AMD EPYC), summing to 2.6 h.", "r²SCAN single point with band energies, 5 runs (spin-polarised): from 18 s (48 atoms, 16 k-points, bands at 1 k-point) to 21 min (144 atoms, 28 k-points, bands at 17 k-points, cell with vacuum) on 16 vCPUs (AMD EPYC), summing to 45 min.", "HSE06 single point with band energies (48 atoms, 16 k-points, bands at 3 k-points, spin-polarised): 1.9 min on 32 vCPUs (AMD EPYC).", "HSE06 single point, 4 runs (96 atoms, spin-polarised, cell with vacuum): from 13 min (4 k-points) to 26 min (6 k-points) on 16 vCPUs (AMD EPYC), summing to 74 min.", "r²SCAN relaxation in a fixed cell (144 atoms, 20 k-points, spin-polarised, cell with vacuum, 7 steps): 2.8 h on 32 vCPUs (Intel Xeon).", "r²SCAN single point (144 atoms, 35 k-points, spin-polarised, cell with vacuum): 4.5 h on 32 vCPUs (Intel Xeon).", "r²SCAN single point (96 atoms, 6 k-points, spin-polarised, cell with vacuum): 14 min on 16 vCPUs (AMD EPYC).", "r²SCAN single point with band energies (144 atoms, 35 k-points, bands at 14 k-points, spin-polarised, cell with vacuum): 5.1 h on 32 vCPUs (Intel Xeon).", "Together these used 511 vCPU-hours.", "These runs were for 6 cuts of its faces together."]}}